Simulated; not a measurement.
{"formula": "La3Mg3Zn8", "space_group": "Immm", "property": "optical response and colour of a metal", "method": {"name": "r²SCAN", "program": "dft", "known_error": "In our tests on 21 metals, its reflectance near 633 nm missed the measured one by 4 percentage points in the median, but by 19 to 28 in copper, TiN and AuAl₂, and in an earlier test by 38 in VN."}, "notes": ["The spectrum is that of independent particles, without local fields or spin–orbit coupling. The free electrons' damping isn't calculated, but taken as 0.1 eV. The transitions between bands are smeared by 0.1 eV, and their lifetimes, which would smooth peaks and dips, are left out.", "A reflectance is a flat surface's at normal incidence, and the colour is that of its mirror reflection in daylight. They and ε are means over polarisations. The film is free-standing and has that mean ε, and the sunlight is AM1.5G. The sphere is far smaller than the wavelength, and a value for a range is a mean over photon energy.", "r²SCAN misplaces the f levels of La, so the transitions from or to them are unreliable.", "The lowest plasmon is taken as the first energy at which ε₁ rises through zero with an ε₂ under 2, or under 5 if that zero is sharp. The strongest peak of energy loss can lie far higher. Over 8 eV ε₁ often grazes zero, so the plasmon can be many eV wide, and another zero could have counted. Its energy hasn't been tested against measurement."], "structure": {"cell": {"a": 4.589, "b": 9.156, "c": 14.001}, "sites": [["La", "2a", 0, 0, 0], ["La", "4i", 0, 0, 0.2959], ["Mg", "2d", 0.5, 0, 0.5], ["Mg", "4h", 0, 0.2033, 0.5], ["Zn", "8l", 0, 0.2718, 0.1467], ["Zn", "8l", 0, 0.3629, 0.3361]], "relaxed_in": "r²SCAN", "starting_structure": "a calculated one from the Alexandria database"}, "values": {"unscreened_plasma_energy_of_free_electrons_eV": 3.07, "least_unscreened_plasma_energy_over_polarisations_eV": 2.59, "polarisation_of_plasmon_and_onset": "along a", "lowest_plasmon_eV": 12.14, "interband_onset_eV": null, "reflectance_percent": {"450 nm": 64, "550 nm": 62, "633 nm": 63, "650 nm": 63}, "permittivity_at_633_nm": {"ε1": -8.8, "ε2": 20}, "interband_ε2": {"0.5 eV": 86, "0.75 eV": 55, "1 eV": 44, "1.25 eV": 40, "1.5 eV": 30, "2 eV": 20, "3 eV": 8.1, "5 eV": 6.4}, "plasmonic_quality_−ε1/ε2_at_633_nm": 0.43, "colour_CIELAB": {"L*": 83, "a*": 1, "b*": -1, "C*": 2}, "sunlight_absorbed_by_an_opaque_piece_percent": 35, "daylight_through_a_10_nm_film_percent": 23, "width_of_hyperbolic_range_eV": 0.0, "absorption_of_a_small_sphere_in_water_um2_per_um3": {"400 to 700 nm": 18, "700 to 1350 nm": 4.3}, "mean_interband_ε2_from_800_to_2500_nm": 47}, "ground_state": {"method": "r²SCAN", "program": "dft", "energy_above_hull_meV_per_atom": 6, "magnetic_order": "none"}, "notes_on_the_results": {"notes": ["The free electrons' plasma energy is 3.07 eV (3.9 along a, 2.6 along b and 2.6 along c). The plasmon is given for light polarised along a, where the crystal conducts best. That polarisation's ε₁ first rises through zero at 3.38 eV, but with an ε₂ of 5.9 that is too damped to count as a plasmon. The lowest zero that is sharp, or has little loss, is the plasmon at 12.14 eV.", "Up to 8 eV, the mean ε₂ of the transitions between bands has a local peak of 9.3 at 4.2 eV. For light polarised along a, the ε₂ of the transitions between bands is already over 1 at 0.3 eV, the lowest energy that is looked at, so no onset is given. A clear window, in which it stays under 1 just above the plasmon, is looked for only where the plasmon lies under 5 eV.", "At 633 nm, depending on the polarisation, it reflects 58% along a, 67% along b and 64% along c, a contrast of 9 points.", "Between 0.5 and 5 eV, a small sphere of it in water absorbs with its most prominent peak at 3.28 eV, where its cross-section for each volume is 53 μm² per μm³ and ε is −1.4 + 5.2i for the polarisation that absorbs most. By 5 eV that cross-section has risen further, to 82. The sphere's plasmon needs ε₁ near −3.5 and a small ε₂.", "From 3.39 eV to 4.23 eV, ε₁ is negative for one polarisation and positive for another, and that is the widest of several such stretches. But to count as hyperbolic it has to be larger in size than ε₂ in both, and no such range is 0.05 eV wide. Within that stretch it comes nearest at 4.04 eV, where ε is 1.8 + 9.8i along a, −2.6 + 9.0i along b and −3.2 + 7.7i along c."]}, "run_times": {"this_property": ["r²SCAN single point with independent-particle optics (14 atoms, 225 k-points, 202 bands, k·p interpolation between the k-points): 4.5 min on 4 vCPUs (AMD EPYC)."]}}